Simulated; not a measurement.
{"formula": "Ca2Au", "space_group": "Pnma", "property": "surface energy and work function", "of": {"face": "(1 0 1)", "termination": "CaAu, with Ca at 0.30 Å beneath it as cut"}, "method": {"name": "r²SCAN on a slab", "program": "dft", "known_error": "In our r²SCAN tests, work functions were 0.2 eV too low on average and up to 0.7 (37 faces of 16 crystals), and five elements' mean surface energies within 21% of measurement; compounds' are untested."}, "notes": ["The surface stress is rough: in our test on one face of a metal, it went from 0.8 to 1.9 N/m with the mesh and the thickness.", "The cut breaks 17.6 Ca–Ca (3.61 to 3.91 Å) and 14.0 Ca–Au (3.04 to 3.23 Å) bonds per nm², for the two new faces together.", "The slab is bare and stoichiometric. A learned potential (PET-OMat) chose its cut and starting positions, from which r²SCAN relaxed it, with its middle held. A reconstruction may have been missed, and no other thickness was tried.", "The values leave out spin–orbit coupling."], "caution": "The crystal's structure or ground state is in some doubt; see the notes after the results.", "values": {"surface_energy_J_per_m2": 0.67, "work_function_eV": 2.98, "tensile_surface_stress_averaged_over_directions_N_per_m": 0.3, "outer_atoms_move_out_from_slab_middle_A": {"Ca": 0.0, "Au": -0.32}}, "structure": {"cell": {"a": 7.886, "b": 4.653, "c": 9.364}, "sites": [["Ca", "4c", 0.0235, 0.25, 0.1663], ["Ca", "4c", 0.1458, 0.25, 0.5708], ["Au", "4c", 0.2544, 0.25, 0.8818]], "relaxed_in": "r²SCAN", "starting_structure": "a calculated one from the Alexandria database", "slab": {"atoms": 24, "thickness_A": 12.1, "surface_cell": {"a": 4.65, "b": 12.24, "gamma": 90.0}}}, "ground_state": {"method": "r²SCAN", "program": "dft", "energy_above_hull_meV_per_atom": 5, "magnetic_order": "none"}, "notes_on_the_results": {"notes": ["The remaining notes are on the crystal's structure and ground state.", "Learned potentials relaxed some other structures of this formula and put them higher, and DFT didn't calculate them, so one may still be lower."]}, "run_times": {"this_property": ["The learned potential PET-OMat, first guess at the structure, which DFT may not use (12 atoms): 12 s on 4 vCPUs (AMD EPYC).", "The learned potential PET-OMat, screening and relaxations of candidate slabs, 3 runs (at most 112 atoms): from 37 s (1 face) to 2.7 min (13 faces) on 16 vCPUs, summing to 4.1 min.", "r²SCAN relaxation in a fixed cell, 4 runs (24 atoms, cell with vacuum, 4 steps): from 45 s (24 k-points) to 1.9 min (32 k-points) on 16 vCPUs (Intel Xeon), summing to 4.5 min.", "r²SCAN single point, 7 runs: from 21 s (12 atoms, 660 k-points) to 90 s (24 atoms, 60 k-points, cell with vacuum) on 16 vCPUs, summing to 5.4 min.", "Together these used 3.7 vCPU-hours.", "These runs were for 4 cuts of its faces together."]}}